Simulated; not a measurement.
{"property": "how strain changes a hop's barrier", "host": "wurtzite BeO", "formula": "BeO", "defect": "Cu on a site of Be paired with a vacancy of Be", "symbol": "Cu_Be–v_Be", "method": "Plane-wave PAW DFT, in a supercell of 224 sites with one k-point away from Γ, Gaussian smearing of 0.01 eV and no symmetry, at 0 K and without vibrations, dispersion or spin–orbit coupling. The starts are the lowest form and the highest saddle of the lowest path for long-range travel that a search with elastic bands had found in r²SCAN, without strain and with an older build. That path keeps the vacancy within 3.8 Å of the guest. r²SCAN relaxed the atoms to 0.005 eV/Å without strain, and to 0.01 at each strain of the series. The saddle, to twice those forces, came from a minimum-mode search that tested its curvature and order once but not its ends, and was mostly followed by relaxations across that mode and our own Newton steps along it. HSE06 and PBEsol each moved the atoms again, without strain. Each method has its own lattice and elastic constants, and its cutoff's middle is 570 eV in r²SCAN, 510 eV in HSE06 and 510 eV in PBEsol. Each relaxed cell was searched for lower electronic states, with an open shell's net spin held. A strained one starts from the unstrained structure and magnetic order, so another form may come lower under strain. Dipoles come from the stress less the perfect supercell's, averaged over the defect's own symmetry. Charged formation energies have Kumagai and Oba's correction, with r²SCAN's static permittivity and its slope in the strain. Their dipoles take the band edge's own slope, in place of the program's estimated offset. A barrier is a plain difference of energies.", "known_error": "This kind missed its check against measurements. The main methods missed five measured migration volumes, all small, by 93% of their mean size on average. Only one was in a host with a gap, germanium, where r²SCAN has the right sign but over twice the size. No saddle's anisotropy was checked. A migration volume can depend on the supercell's size, mostly in oxides and Ge. In r²SCAN a larger supercell changed 13 of 77 migration volumes by over 10% and 0.5 Å³, with a median of 19% among those. Ten of them were among the 32 in oxides, and two among the five in Ge.", "definitions": "Strain and stress are positive in tension. The conventional cell's a lies along x and its b in the plane of x and y, and tensors are listed as xx, yy, zz, yz, xz and xy. The elastic dipole is minus the formation energy's slope in the strain, with the atoms' chemical potentials fixed. The relaxation volume is that energy's slope in the pressure, where 1 Å³ is 6.24 meV/GPa. It's the crystal's change of volume at a fixed number of sites. An atom's listed neighbours are only its nearest, and may leave out bonds that are over about a tenth longer. So these volumes and the series leave out the new site that a vacancy's atom may take elsewhere, which its formation volume and enthalpy would include. A charged defect's values depend on where its electrons go, and have the Fermi level tied to the valence band's top unless they name the conduction band. Where a strain splits either edge, dipoles and slopes take its mean. The barrier is the saddle's energy over the lowest form's, which needn't lie beside it, and leaves out the defect's formation. The migration dipole is the saddle's less the mean over the lowest form's orientations, and a positive migration volume means that pressure raises the barrier. Under biaxial strain the crystal is a film on the named plane with a free face, and under uniaxial stress a bar along the named direction with free sides, both by linear elasticity. Slopes are for the printed orientation under each equivalent plane or direction. The series takes at each sign the one that lowers the energy most, as if the defect could turn, and does so for the form and the saddle separately, so it gives the easiest copy of this hop, which needn't be enough for long-range travel. The barrier's slopes hold only while a strain splits the lowest form's orientations by less than kT.", "notes": ["Another path's top lay within 0.15 eV of this saddle, and could come lower under strain.", "This charge needn't be the stable one at a given Fermi level.", "Without strain, one such path runs only within one plane, or any equivalent one, and the search found none as low that spreads further.", "All the methods share a supercell and k-point that needn't have the host's symmetry. Where an unpaired electron has nearly equal orbitals to choose from, that can pick one or turn the dipole."], "host_crystal": {"space_group": "P6_3mc", "a_b_c_Å": {"r²SCAN": [2.691, 2.691, 4.371], "HSE06": [2.684, 2.684, 4.357], "PBEsol": [2.692, 2.692, 4.371]}, "volume_per_atom_Å3": {"r²SCAN": 6.85, "HSE06": 6.8, "PBEsol": 6.86}, "bulk_modulus_GPa": {"r²SCAN": 225, "HSE06": 228, "PBEsol": 217}, "elastic_constants_in_r²SCAN_GPa": {"C11": 462, "C12": 125, "C13": 87, "C33": 501, "C44": 149, "C66": 168}, "band_gap_eV": {"r²SCAN": 8.56, "HSE06": 9.65, "PBEsol": 7.52}, "gap_under_pressure_meV_per_GPa": {"r²SCAN": 49.3, "HSE06": 50.0, "PBEsol": 48.1}}, "lowest_form": {"charge": -2, "net_spin_μB": 1, "structure_in_r²SCAN": {"point_group_within_0.04_Å": "m", "in_words": "One Cu has 2 O at 1.75 to 1.82 Å and 2 O at 2.05 Å, and lies 0.43 Å from a site of Be, which in the perfect crystal has 4 neighbours at a mean 1.65 Å. A site of Be, which in the perfect crystal has 4 neighbours at a mean 1.65 Å, is empty, with 4 O at 1.82 to 1.86 Å from its middle. The host's other largest moves are O by 0.42 Å and O by 0.31 Å. The largest moments, in μB, are 0.66 on Cu and 0.13 on O.", "nearest_atoms_Å": ["Cu -0.54 0.31 -0.94", "O -1.06 0.61 0.70", "O 0.78 -0.45 -1.92", "O 2.02 0.55 0.31", "O 0.54 -2.02 0.31", "O 0.53 -0.31 2.77", "O -2.25 -0.39 -1.81", "O -0.79 2.15 -1.81"]}, "Bader_charges_and_volumes_in_r²SCAN": "Cu +1.15 e and 9.2 Å³; the perfect host's Be +1.76 e and 1.4 Å³; the perfect host's O -1.76 e and 12.3 Å³", "elastic_dipole_eV": {"r²SCAN": [22.4, 22.5, 9.1, 3.0, -5.2, 0.1], "HSE06": [23.2, 23.3, 10.2, 3.1, -5.4, 0.1], "PBEsol": [21.4, 21.6, 7.6, 2.7, -4.6, 0.2]}, "relaxation_volume_Å3": {"r²SCAN": 12.8, "HSE06": 13.3, "PBEsol": 12.5}, "relaxation_volume_with_the_Fermi_level_at_the_conduction_band_Å3": {"r²SCAN": -3.0, "HSE06": -2.7, "PBEsol": -2.9}}, "saddle": {"charge": -2, "net_spin_μB": 1, "structure_in_r²SCAN": {"point_group_within_0.04_Å": "1", "in_words": "One Cu has 4 O at 1.82 to 1.98 Å, and lies 0.16 Å from a site of Be, which in the perfect crystal has 4 neighbours at a mean 1.65 Å. One Be lies between the sites, with 1 O at 1.47 Å and 1 O at 1.75 Å. A site of Be, which in the perfect crystal has 4 neighbours at a mean 1.65 Å, is empty, with 4 O at 1.71 to 1.83 Å from its middle. A site of Be, which in the perfect crystal has 4 neighbours at a mean 1.65 Å, is empty, with 4 O at 1.65 to 1.83 Å from its middle. The largest moments, in μB, are 0.67 on Cu and 0.10 on O.", "nearest_atoms_Å": ["Cu -0.40 1.47 1.48", "Be 0.06 -0.39 -0.26", "O 0.97 -1.02 -1.23", "O 0.98 0.37 1.01", "O -0.62 1.39 -1.06", "O -0.47 -1.61 1.09", "O -1.93 -0.84 -1.17", "O -0.50 -3.44 -1.20", "O 2.34 1.49 -1.19", "O -0.54 3.24 0.98", "O -0.48 1.41 3.38", "O -2.07 0.54 0.98"]}, "Bader_charges_and_volumes_in_r²SCAN": "Cu +1.14 e and 8.8 Å³; Be +1.77 e and 1.6 Å³", "elastic_dipole_eV": {"r²SCAN": [26.1, 23.9, 4.3, 1.1, -0.2, -6.2], "HSE06": [27.0, 24.6, 5.7, 1.1, -0.2, -6.0], "PBEsol": [24.4, 22.3, 3.1, 1.1, -0.3, -5.8]}, "relaxation_volume_Å3": {"r²SCAN": 12.9, "HSE06": 13.4, "PBEsol": 12.2}, "relaxation_volume_with_the_Fermi_level_at_the_conduction_band_Å3": {"r²SCAN": -2.9, "HSE06": -2.6, "PBEsol": -3.2}}, "hop": {"largest_moves_between_its_ends": "Be by (1.4, 2.2, 0.0) Å", "barrier_eV": {"r²SCAN": 1.98, "HSE06": 1.97, "PBEsol": 1.84}, "migration_dipole_eV": {"r²SCAN": [3.7, 1.5, -4.7, 1.1, -0.2, -6.2], "HSE06": [3.8, 1.3, -4.4, 1.1, -0.2, -6.0], "PBEsol": [2.9, 0.8, -4.5, 1.1, -0.3, -5.8]}, "migration_volume_Å3": {"r²SCAN": 0.1, "HSE06": 0.2, "PBEsol": -0.2}, "slopes_of_the_barrier": {"meV_per_%_of_biaxial_strain": {"(0 0 1)": {"r²SCAN": -69, "HSE06": -67, "PBEsol": -54}}, "meV_per_%_of_strain_under_uniaxial_stress": {"[1 0 0]": {"r²SCAN": -40, "HSE06": -41, "PBEsol": -33}, "[1 1 0]": {"r²SCAN": 48, "HSE06": 47, "PBEsol": 49}, "[0 1 0]": {"r²SCAN": -86, "HSE06": -82, "PBEsol": -76}}}, "classical_rates_with_an_assumed_prefactor_of_1e13_per_s": {"at_400_°C": {"log10_of_hops_per_s": {"r²SCAN": -1.8, "HSE06": -1.7, "PBEsol": -0.8}, "factor_at_1_GPa_of_pressure": {"r²SCAN": 0.99, "HSE06": 0.98, "PBEsol": 1.0}, "range_of_the_methods_in_decades": 1.0}}}, "agreement_of_the_methods": "Each of the defect's volumes and slopes has 3 methods. Of the 8 that aren't close to zero, they agree on every sign, and their range is a median 10% of the largest size.", "series_in_r²SCAN": {"hydrostatic_pressure": {"volume_change_%": [-1.5, 0.0, 1.5], "pressure_GPa": [3.47, 0.0, -3.27], "lowest_form": {"mean_distance_from_Cu_to_its_2_nearest_O_Å": [1.776, 1.782, 1.789], "mean_distance_from_an_empty_site_of_Be_to_its_neighbours_Å": [1.815, 1.835, 1.854]}, "saddle": {"mean_distance_from_Cu_to_its_4_nearest_O_Å": [1.878, 1.886, 1.893], "mean_distance_from_an_empty_site_of_Be_to_its_neighbours_less_any_that_has_left_its_site_Å": [1.732, 1.748, 1.765]}, "barrier_eV": [1.977, 1.975, 1.971]}, "biaxial_strain_on_(0 0 1)": {"strain_%": [-2.0, -1.0, 0.0, 1.0, 2.0], "stress_GPa": [-12.19, -5.82, 0.0, 5.32, 10.16], "volume_change_per_unit_strain": 1.65, "lowest_form": {"mean_distance_from_Cu_to_its_2_nearest_O_Å": [1.77, 1.776, 1.782, 1.789, 1.796], "mean_distance_from_an_empty_site_of_Be_to_its_neighbours_Å": [1.785, 1.809, 1.835, 1.861, 1.888]}, "saddle": {"mean_distance_from_Cu_to_its_4_nearest_O_Å": [1.862, 1.874, 1.886, 1.897, 1.909], "mean_distance_from_an_empty_site_of_Be_to_its_neighbours_less_any_that_has_left_its_site_Å": [1.711, 1.728, 1.748, 1.769, 1.79]}, "barrier_eV": [2.093, 2.039, 1.975, 1.901, 1.817]}, "uniaxial_stress_along_[1 0 0]_unless_another_is_named": {"strain_%": [-1.0, 0.0, 1.0], "stress_GPa": [-4.33, 0.0, 4.08], "volume_change_per_unit_strain": 0.62, "lowest_form": {"direction": ["[1 0 0]", null, "[1 1 0]"], "mean_distance_from_Cu_to_its_2_nearest_O_Å": [1.78, 1.782, 1.784], "mean_distance_from_an_empty_site_of_Be_to_its_neighbours_Å": [1.825, 1.835, 1.845]}, "saddle": {"direction": ["[1 1 0]", null, "[0 1 0]"], "mean_distance_from_Cu_to_its_4_nearest_O_Å": [1.882, 1.886, 1.891], "mean_distance_from_an_empty_site_of_Be_to_its_neighbours_less_any_that_has_left_its_site_Å": [1.741, 1.748, 1.756]}, "barrier_eV": [1.927, 1.975, 1.892]}}, "run_times": ["r²SCAN relaxation and search for lower states of the perfect supercell, in the DFT code (224 atoms): 176 s on 8 vCPUs (AMD EPYC).", "r²SCAN relaxation and search for lower states, in the DFT code (223 atoms): 452 s on 8 vCPUs (Intel Xeon).", "r²SCAN relaxations and searches for lower states under strain of the perfect supercell, in the DFT code, 5 runs (224 atoms): 192 to 613 s each on 8 vCPUs (AMD EPYC).", "r²SCAN relaxations and searches for lower states under strain, in the DFT code (223 atoms): 3,108 s on 8 vCPUs (Intel Xeon).", "r²SCAN saddle search and search for lower states, in the DFT code (223 atoms): 1,043 s on 8 vCPUs (AMD EPYC).", "r²SCAN saddle searches and searches for lower states under strain, in the DFT code (223 atoms): 3,791 s on 8 vCPUs (Intel Xeon).", "HSE06 relaxation and search for lower states of the perfect supercell, in the DFT code (224 atoms): 24 s on one H200.", "HSE06 relaxation and search for lower states, in the DFT code (223 atoms): 30 s on one H200.", "HSE06 saddle search and search for lower states, in the DFT code (223 atoms): 50 s on one H200.", "PBEsol relaxation and search for lower states of the perfect supercell, in the DFT code (224 atoms): 72 s on 8 vCPUs (AMD EPYC).", "PBEsol relaxation and search for lower states, in the DFT code (223 atoms): 115 s on 8 vCPUs (AMD EPYC).", "PBEsol saddle search and search for lower states, in the DFT code (223 atoms): 171 s on 8 vCPUs (AMD EPYC)."]}